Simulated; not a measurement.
{"subject": "A step of wet etching: the Si–Si bond of Si(SiH₃)(OH)₂–SiH₃, attacked in water by water, helped by HF, with 3 further water molecules", "context": "The cluster is a free molecule that stands for one site of silicon, with no lattice to hold it. The etchant is met in dilute HF. Clusters and etchants are crossed systematically, so this needn't be a workable etch, and one step's rate isn't a film's etch rate.", "cluster_smiles": "O[Si:1](O)([SiH3])[SiH3:2]", "etchant_smiles": "[OH2:3].F", "numbered_atoms": "1 is the centre, 2 leaves it, and 3 or an atom like it attacks. Protons on N, O, S and halogens are free to move, so the names are of the starting forms.", "total_charge": 0, "method": {"search": "A learned potential (OrbMol-v2), with a correction for the solvent that we fitted to DFT, searched at random for the complexes, intermediates and saddles, with protons passing directly or by way of the other molecules. It kept only paths on which the named etchant breaks the named bond, though a water may bind the centre too, and which leave the cluster's other bonds whole. So an attack by another of the molecules, on another bond or on a capping group may be faster. Most of that search ran on a quicker network that we taught to copy the potential, which then refined the lowest. All structures are closed shells, so no path by way of radicals, or of the solid's own electrons and holes, was searched.", "structures_and_vibrations": "B3LYP-D4 in PySCF, in a C-PCM continuum of water with SMD's radii (but at least 2 Å for metals), then converged the lowest candidates, followed each saddle downhill to both its ends by relaxations in short steps, and gave the vibrations, by differences of its forces. Its basis is def2-SVP on H to F, and def2-TZVP on heavier atoms without the main groups' f functions, with diffuse functions on N, chalcogens and halogens. Every structure, vibration and energy here is from DFT or beyond. ", "energies": "Final energies are single points by PySCF, in the def2-TZVPD basis with density fitting, in SMD's continuum of water at 25 °C, with SMD18's radii for Br and I and at least 2 Å for each metal. Elements past Kr have def2's scalar-relativistic core potentials, and there is no other relativity, no spin–orbit coupling and no counterpoise correction. The second continuum is C-PCM, with 1.2 times the van der Waals radii (1.32 Å for H, and at least 2.4 Å for metals) and no surface tensions. The values in a vacuum are on the same structures. There most ions with two or more negative charges don't bind their last electrons, which only the basis holds in. CCSD(T) is a composite estimate of its basis limit in a vacuum, with ωB97M-V's solvation energy added: Hartree–Fock in quadruple zeta, MP2's correlation extrapolated from triple and quadruple zeta (both by PySCF), and Psi4's DLPNO-CCSD(T) less its local MP2 in triple zeta, with its normal cut-offs, but for a tight one on pairs and looser ones on triples. The bases are jun-cc-pV(n+d)Z for H, B to F and Al to Cl, cc-pwCVnZ for the d block, and aug-cc-pwCVnZ less its highest diffuse shell for the heavier p block, with core potentials from Cu on. The d block's outer cores and the heavier p block's d shells are correlated, and other cores are frozen. On 14 small reactions of ours, the local approximation was 0.014 eV (0.6% of their mean size) from canonical CCSD(T) on average, and at most 0.04 eV (3%), and bound every complex a little too weakly.", "charges_and_bond_orders": "Charges, Wiberg's bond orders (both in intrinsic atomic orbitals) and frontier levels are ωB97M-V's in SMD. Atoms are numbered by their lines in that point's own structure, and angles are in degrees.", "free_energies": "A free energy adds to each method's energy the zero-point and thermal terms of a rigid rotor and harmonic oscillator, with Grimme's free-rotor entropy for soft modes, at 1 mol/L. Each state is the lowest arrangement that was found for it, with no symmetry number or entropy of conformers, so values are for one bond. Changes of conformer and of hydrogen bonds, the moves of protons away from an intermediate's centre or within the reactants' and products' complexes, and a metal's uptake of water are all taken to be fast.", "barriers_and_rates": "The barrier is the largest rise in free energy along the path, from the separate reactants, their complex, or any intermediate that is reached before that rise's top. B3LYP-D4, with estimated thermal terms, judges which minima off the path are so reached. But where such a minimum seemed deep enough to raise the barrier, and its way in lay within about 30 kJ/mol of that top, ωB97M-V at 25 °C settles it for all methods. Every method's barrier is along the path that is lowest by ωB97M-V, which needn't be its own lowest. Rates are Eyring's, with no tunnelling or recrossing. The continuum is that of pure water at 25 °C at every temperature, which is a rough stand-in for a hot or concentrated bath, and its own entropy is counted in the energy. Bringing molecules together costs a gas's entropy here, so a barrier from the separate reactants probably grows too fast with temperature, by roughly 15 kJ/mol in 100 K, and these rates give no reliable activation energy."}, "known_errors": "These calculations missed their check against measurements, in every method. On 31 measured rates of molecules in water, ωB97M-V's barriers are 13 kJ/mol (17%) off on average, which is over a hundredfold in rate. It orders 49 of 53 clearly different pairs of molecules' rates rightly, but its differences are about as far off as the measured ones are large. Against 19 etch rates of Si, Ge and their compounds, each taken as one site's barrier, it's 27 kJ/mol (30%) off, and orders only 16 of 21 clear pairs rightly, so it doesn't predict selectivities. Its 22 activation energies are 30 kJ/mol (51%) too low on average. No molecule tested an oxidation, fluoride's attack on Si, or any bond of Si or Ge but Si–O, and nothing tested HfO₂, ZrO₂, a low-k film or any III–V compound but AlN. For Si–Si and Si–H bonds, ωB97M-V's barriers are 4 kJ/mol (5%) off on average against five etch rates of silicon, in baths with no oxidant. Water's own path also runs in such a bath, so a barrier above water's doesn't mean that this etchant slows the step. In our own tests, three new searches in place of the one, with an earlier and less thorough way of following them up, moved 102 barriers by 4 kJ/mol (6%) on average, 13 of them by over 10, and by at most 26. Converging and vibrating the structures again in a triple-zeta basis on every atom moved 21 smaller cases' barriers by 1.2 kJ/mol (1.4%) on average, and by at most 4. The forces leave out the grid's response. Adding it, on a finer grid, moved 34 structures' free energies by 0.3 kJ/mol on average (0.4% of a typical barrier), and by at most 3.", "separate_reactants": {"about": "The zero of every level is the cluster alone at 1 mol/L, and the etchant together with its waters at 1 mol/L, each in the continuum.", "cluster": {"centre": "Si2", "centre's_charge": 1.08, "centre's_neighbours": [{"atoms": "Si2–Si5", "group": "SiH₃, which leaves", "length_ang": 2.353, "bond_order": 0.93, "charge": 0.33}, {"atoms": "Si2–O1", "group": "OH", "length_ang": 1.664, "bond_order": 0.75, "charge": -0.91, "hydrogen_bonds_accepted": 0, "angle_from_the_leaving_atom": 111}, {"atoms": "Si2–O3", "group": "OH", "length_ang": 1.664, "bond_order": 0.75, "charge": -0.91, "hydrogen_bonds_accepted": 0, "angle_from_the_leaving_atom": 104}, {"atoms": "Si2–Si4", "group": "SiH₃", "length_ang": 2.353, "bond_order": 0.93, "charge": 0.33, "angle_from_the_leaving_atom": 115}], "highest_filled_eV": -9.265, "lowest_empty_eV": 0.773}, "etchant_with_its_waters": {"molecules": "HF + 4 H₂O", "highest_filled_eV": -11.544, "imaginary_modes_counted_as_real_per_cm": ["13i"]}}, "mechanism": "direct: no adduct of the new group was found to lie on the path", "lowest_path_found": [{"point": "the reactants' complex", "molecules": "Si₃H₈O₂ + HF + 4 H₂O", "free_energy_at_25_C_kJ_per_mol": {"ωB97M-V": 19.6, "PBE0-D3(BJ)": 14.4, "r²SCAN-D4": 12.1, "LC-ωPBE-D3(BJ)": 19.5, "CCSD(T)": 22.3, "ωB97M-V in C-PCM": 22.1}, "energy_without_thermal_terms_by_ωB97M-V_kJ_per_mol": -41.5, "centre": "Si2", "centre's_charge": 1.07, "centre's_neighbours": [{"atoms": "Si2–Si5", "group": "SiH₃, which leaves", "length_ang": 2.35, "bond_order": 0.94, "charge": 0.34}, {"atoms": "Si2–O1", "group": "OH", "length_ang": 1.663, "bond_order": 0.74, "charge": -0.9, "hydrogen_bonds_accepted": 1, "angle_from_the_leaving_atom": 108}, {"atoms": "Si2–O3", "group": "OH", "length_ang": 1.655, "bond_order": 0.78, "charge": -0.92, "hydrogen_bonds_accepted": 0, "angle_from_the_leaving_atom": 105}, {"atoms": "Si2–Si4", "group": "SiH₃", "length_ang": 2.362, "bond_order": 0.92, "charge": 0.29, "angle_from_the_leaving_atom": 114}]}, {"point": "saddle 1", "what": "Between the two ends of its descents, Si2–O10 forms, Si2–Si5 breaks and H26 moves from O10 to O6.", "unstable_mode_per_cm": "69i", "that_mode_mostly_changes": ["Si2–Si5"], "free_energy_at_25_C_kJ_per_mol": {"ωB97M-V": 99.2, "PBE0-D3(BJ)": 95.5, "r²SCAN-D4": 90.5, "LC-ωPBE-D3(BJ)": 113.3, "CCSD(T)": 112.9, "ωB97M-V in C-PCM": 107.0}, "energy_without_thermal_terms_by_ωB97M-V_kJ_per_mol": 37.2, "centre": "Si2", "centre's_charge": 1.43, "centre's_neighbours": [{"atoms": "Si2–Si5", "group": "SiH₃, which leaves", "length_ang": 3.157, "bond_order": 0.27, "charge": -0.21}, {"atoms": "Si2–O1", "group": "OH", "length_ang": 1.674, "bond_order": 0.69, "charge": -0.86, "hydrogen_bonds_accepted": 1, "angle_from_the_leaving_atom": 80}, {"atoms": "Si2–O3", "group": "OH", "length_ang": 1.668, "bond_order": 0.71, "charge": -0.87, "hydrogen_bonds_accepted": 1, "angle_from_the_leaving_atom": 83}, {"atoms": "Si2–Si4", "group": "SiH₃", "length_ang": 2.325, "bond_order": 0.93, "charge": 0.32, "angle_from_the_leaving_atom": 77}, {"atoms": "Si2–O10", "group": "OH", "length_ang": 1.704, "bond_order": 0.63, "charge": -0.85, "hydrogen_bonds_accepted": 1, "angle_from_the_leaving_atom": 177}], "other_changing_bonds": [{"atoms": "O6–H26", "length_ang": 1.028, "bond_order": 0.65}, {"atoms": "O10–H26", "length_ang": 1.535, "bond_order": 0.18}]}, {"point": "intermediate 1", "what": "an intermediate with the bond broken and a new group on the centre", "molecules": "Si₂H₆O₃ + SiH₃⁻ + 2 H₃O⁺ + F⁻ + H₂O", "free_energy_at_25_C_kJ_per_mol": {"ωB97M-V": 93.9, "PBE0-D3(BJ)": 90.7, "r²SCAN-D4": 81.1, "LC-ωPBE-D3(BJ)": 110.6, "CCSD(T)": 109.5, "ωB97M-V in C-PCM": 110.1}, "energy_without_thermal_terms_by_ωB97M-V_kJ_per_mol": 35.1, "centre": "Si2", "centre's_charge": 1.52, "centre's_neighbours": [{"atoms": "Si2–Si5", "group": "SiH₃, which leaves", "length_ang": 4.294, "bond_order": 0, "charge": -0.23}, {"atoms": "Si2–O1", "group": "OH", "length_ang": 1.619, "bond_order": 0.85, "charge": -0.93, "hydrogen_bonds_accepted": 0, "angle_from_the_leaving_atom": 41}, {"atoms": "Si2–O3", "group": "OH", "length_ang": 1.676, "bond_order": 0.67, "charge": -0.87, "hydrogen_bonds_accepted": 1, "angle_from_the_leaving_atom": 87}, {"atoms": "Si2–Si4", "group": "SiH₃", "length_ang": 2.341, "bond_order": 0.92, "charge": 0.32, "angle_from_the_leaving_atom": 151}, {"atoms": "Si2–O8", "group": "OH", "length_ang": 1.661, "bond_order": 0.7, "charge": -0.88, "hydrogen_bonds_accepted": 1, "angle_from_the_leaving_atom": 85}]}, {"point": "saddle 2", "what": "Between the two ends of its descents, H11 moves from O1 to Si5 and H20 moves from O6 to F7.", "unstable_mode_per_cm": "1042i", "that_mode_mostly_changes": ["O1–H11", "Si5–H11"], "free_energy_at_25_C_kJ_per_mol": {"ωB97M-V": 95.0, "PBE0-D3(BJ)": 88.7, "r²SCAN-D4": 73.7, "LC-ωPBE-D3(BJ)": 108.5, "CCSD(T)": 110.6, "ωB97M-V in C-PCM": 112.5}, "energy_without_thermal_terms_by_ωB97M-V_kJ_per_mol": 46.2, "centre": "Si2", "centre's_charge": 1.51, "centre's_neighbours": [{"atoms": "Si2–Si5", "group": "SiH₃, which leaves", "length_ang": 4.153, "bond_order": 0, "charge": -0.02}, {"atoms": "Si2–O1", "group": "OH", "length_ang": 1.6, "bond_order": 0.94, "charge": -1.0, "hydrogen_bonds_accepted": 0, "angle_from_the_leaving_atom": 39}, {"atoms": "Si2–O3", "group": "OH", "length_ang": 1.689, "bond_order": 0.64, "charge": -0.87, "hydrogen_bonds_accepted": 1, "angle_from_the_leaving_atom": 87}, {"atoms": "Si2–Si4", "group": "SiH₃", "length_ang": 2.345, "bond_order": 0.91, "charge": 0.3, "angle_from_the_leaving_atom": 151}, {"atoms": "Si2–O8", "group": "OH", "length_ang": 1.668, "bond_order": 0.69, "charge": -0.89, "hydrogen_bonds_accepted": 1, "angle_from_the_leaving_atom": 89}], "other_changing_bonds": [{"atoms": "O1–H11", "length_ang": 1.197, "bond_order": 0.43}, {"atoms": "Si5–H11", "length_ang": 1.876, "bond_order": 0.5}, {"atoms": "O6–H20", "length_ang": 1.212, "bond_order": 0.41}, {"atoms": "F7–H20", "length_ang": 1.139, "bond_order": 0.41}]}, {"point": "the products' complex", "molecules": "Si₂H₆O₃ + SiH₄ + HF + 3 H₂O", "free_energy_at_25_C_kJ_per_mol": {"ωB97M-V": -88.5, "PBE0-D3(BJ)": -72.2, "r²SCAN-D4": -88.3, "LC-ωPBE-D3(BJ)": -78.0, "CCSD(T)": -79.8, "ωB97M-V in C-PCM": -87.6}, "energy_without_thermal_terms_by_ωB97M-V_kJ_per_mol": -138.1, "centre": "Si2", "centre's_charge": 1.54, "centre's_neighbours": [{"atoms": "Si2–Si5", "group": "SiH₄, which leaves", "length_ang": 4.135, "bond_order": 0, "charge": 0.57}, {"atoms": "Si2–O1", "group": "OH", "length_ang": 1.659, "bond_order": 0.71, "charge": -0.88, "hydrogen_bonds_accepted": 1}, {"atoms": "Si2–O3", "group": "OH", "length_ang": 1.625, "bond_order": 0.82, "charge": -0.93, "hydrogen_bonds_accepted": 0}, {"atoms": "Si2–Si4", "group": "SiH₃", "length_ang": 2.343, "bond_order": 0.91, "charge": 0.31}, {"atoms": "Si2–O8", "group": "OH", "length_ang": 1.661, "bond_order": 0.7, "charge": -0.87, "hydrogen_bonds_accepted": 1}]}], "barrier": {"at_25_C_kJ_per_mol": {"ωB97M-V": 99.2, "PBE0-D3(BJ)": 95.5, "r²SCAN-D4": 90.5, "LC-ωPBE-D3(BJ)": 113.3, "CCSD(T)": 112.9, "ωB97M-V in C-PCM": 112.5}, "range_over_the_methods_kJ_per_mol": 22.8, "that_range_as_percent_of_ωB97M-V's_barrier": 23, "by_ωB97M-V_it_runs": "from the separate reactants to saddle 1", "its_parts_by_ωB97M-V_kJ_per_mol": {"energy_in_a_vacuum": 56.2, "the_continuum": -19.1, "zero_point_energy": 5.2, "thermal_enthalpy": -3.9, "minus_T_times_entropy": 60.8}, "the_same_rise_by_the_structures'_B3LYP-D4_kJ_per_mol": 108.8}, "rates": [{"celsius": 25, "barrier_by_ωB97M-V_kJ_per_mol": 99.2, "log10_of_the_rate_per_second_with_1_mol_per_L_of_etchant": {"ωB97M-V": -4.6, "PBE0-D3(BJ)": -3.9, "r²SCAN-D4": -3.1, "LC-ωPBE-D3(BJ)": -7.1, "CCSD(T)": -7.0, "ωB97M-V in C-PCM": -6.9}, "log10_of_the_dilute_rate_constant_from_the_separate_reactants_by_ωB97M-V_L_per_mol_s": -4.6}, {"celsius": 80, "barrier_by_ωB97M-V_kJ_per_mol": 110.7, "log10_of_the_rate_per_second_with_1_mol_per_L_of_etchant": {"ωB97M-V": -3.5, "PBE0-D3(BJ)": -3.0, "r²SCAN-D4": -2.2, "LC-ωPBE-D3(BJ)": -5.6, "CCSD(T)": -5.5, "ωB97M-V in C-PCM": -5.5}}], "another_path": {"mechanism": "associative: the centre takes a new group, and the bond breaks afterwards", "points": ["the reactants' complex", {"point": "saddle 3", "what": "Between the two ends of its descents, Si2–O8 forms and H25 moves from O8 to O9.", "unstable_mode_per_cm": "406i", "that_mode_mostly_changes": ["O8–H25", "O9–H25"], "free_energy_at_25_C_kJ_per_mol": {"ωB97M-V": 86.0, "PBE0-D3(BJ)": 79.9, "r²SCAN-D4": 72.2, "LC-ωPBE-D3(BJ)": 89.8, "CCSD(T)": 93.6, "ωB97M-V in C-PCM": 89.2}, "energy_without_thermal_terms_by_ωB97M-V_kJ_per_mol": 26.0, "note": "By ωB97M-V, with the thermal terms, it lies under a neighbouring minimum, and so is no barrier from that side.", "centre": "Si2", "centre's_charge": 1.2, "centre's_neighbours": [{"atoms": "Si2–Si5", "group": "SiH₃, which leaves", "length_ang": 2.492, "bond_order": 0.77, "charge": 0.14}, {"atoms": "Si2–O1", "group": "OH", "length_ang": 1.701, "bond_order": 0.68, "charge": -0.86, "hydrogen_bonds_accepted": 1, "angle_from_the_leaving_atom": 93}, {"atoms": "Si2–O3", "group": "OH", "length_ang": 1.727, "bond_order": 0.62, "charge": -0.81, "hydrogen_bonds_accepted": 1, "angle_from_the_leaving_atom": 93}, {"atoms": "Si2–Si4", "group": "SiH₃", "length_ang": 2.372, "bond_order": 0.88, "charge": 0.27, "angle_from_the_leaving_atom": 90}, {"atoms": "Si2–O8", "group": "OH", "length_ang": 1.84, "bond_order": 0.44, "charge": -0.8, "hydrogen_bonds_accepted": 1, "angle_from_the_leaving_atom": 179}], "other_changing_bonds": [{"atoms": "O8–H25", "length_ang": 1.269, "bond_order": 0.36}, {"atoms": "O9–H25", "length_ang": 1.156, "bond_order": 0.47}]}, {"point": "intermediate 2", "what": "an adduct", "molecules": "Si₃H₉O₃⁻ + HF + H₃O⁺ + 2 H₂O", "free_energy_at_25_C_kJ_per_mol": {"ωB97M-V": 91.8, "PBE0-D3(BJ)": 86.0, "r²SCAN-D4": 78.2, "LC-ωPBE-D3(BJ)": 96.7, "CCSD(T)": 100.0, "ωB97M-V in C-PCM": 95.4}, "energy_without_thermal_terms_by_ωB97M-V_kJ_per_mol": 25.1, "centre": "Si2", "centre's_charge": 1.2, "centre's_neighbours": [{"atoms": "Si2–Si5", "group": "SiH₃, which leaves", "length_ang": 2.501, "bond_order": 0.76, "charge": 0.12}, {"atoms": "Si2–O1", "group": "OH", "length_ang": 1.709, "bond_order": 0.66, "charge": -0.87, "hydrogen_bonds_accepted": 1, "angle_from_the_leaving_atom": 93}, {"atoms": "Si2–O3", "group": "OH", "length_ang": 1.73, "bond_order": 0.61, "charge": -0.81, "hydrogen_bonds_accepted": 1, "angle_from_the_leaving_atom": 91}, {"atoms": "Si2–Si4", "group": "SiH₃", "length_ang": 2.374, "bond_order": 0.88, "charge": 0.27, "angle_from_the_leaving_atom": 89}, {"atoms": "Si2–O8", "group": "OH", "length_ang": 1.81, "bond_order": 0.48, "charge": -0.84, "hydrogen_bonds_accepted": 1, "angle_from_the_leaving_atom": 176}]}, {"point": "saddle 4", "what": "Between the two ends of its descents, Si2–Si5 breaks.", "unstable_mode_per_cm": "82i", "that_mode_mostly_changes": ["Si2–Si5"], "free_energy_at_25_C_kJ_per_mol": {"ωB97M-V": 99.6, "PBE0-D3(BJ)": 98.4, "r²SCAN-D4": 95.3, "LC-ωPBE-D3(BJ)": 116.3, "CCSD(T)": 111.5, "ωB97M-V in C-PCM": 106.0}, "energy_without_thermal_terms_by_ωB97M-V_kJ_per_mol": 36.9, "centre": "Si2", "centre's_charge": 1.44, "centre's_neighbours": [{"atoms": "Si2–Si5", "group": "SiH₃, which leaves", "length_ang": 3.186, "bond_order": 0.25, "charge": -0.22}, {"atoms": "Si2–O1", "group": "OH", "length_ang": 1.663, "bond_order": 0.72, "charge": -0.87, "hydrogen_bonds_accepted": 1, "angle_from_the_leaving_atom": 82}, {"atoms": "Si2–O3", "group": "OH", "length_ang": 1.685, "bond_order": 0.66, "charge": -0.83, "hydrogen_bonds_accepted": 1, "angle_from_the_leaving_atom": 78}, {"atoms": "Si2–Si4", "group": "SiH₃", "length_ang": 2.324, "bond_order": 0.93, "charge": 0.32, "angle_from_the_leaving_atom": 76}, {"atoms": "Si2–O8", "group": "OH", "length_ang": 1.692, "bond_order": 0.65, "charge": -0.86, "hydrogen_bonds_accepted": 1, "angle_from_the_leaving_atom": 175}]}, "intermediate 1", "saddle 2", "the products' complex"], "barrier_at_25_C_kJ_per_mol": {"ωB97M-V": 99.6, "PBE0-D3(BJ)": 98.4, "r²SCAN-D4": 95.3, "LC-ωPBE-D3(BJ)": 116.3, "CCSD(T)": 111.5, "ωB97M-V in C-PCM": 112.5}}, "other_minima": [{"point": "intermediate 3", "what": "an adduct", "molecules": "Si₃H₉O₂F + 4 H₂O", "free_energy_at_25_C_kJ_per_mol": {"ωB97M-V": 19.8, "PBE0-D3(BJ)": 27.4, "r²SCAN-D4": 23.0, "LC-ωPBE-D3(BJ)": 26.5, "CCSD(T)": 26.4, "ωB97M-V in C-PCM": 22.9}, "energy_without_thermal_terms_by_ωB97M-V_kJ_per_mol": -48.0, "centre": "Si2", "centre's_charge": 1.11, "centre's_neighbours": [{"atoms": "Si2–Si5", "group": "SiH₃, which leaves", "length_ang": 2.355, "bond_order": 0.92, "charge": 0.32}, {"atoms": "Si2–O1", "group": "OH", "length_ang": 1.692, "bond_order": 0.69, "charge": -0.87, "hydrogen_bonds_accepted": 1, "angle_from_the_leaving_atom": 119}, {"atoms": "Si2–O3", "group": "OH₂", "length_ang": 1.997, "bond_order": 0.35, "charge": -0.73, "hydrogen_bonds_accepted": 0, "angle_from_the_leaving_atom": 90}, {"atoms": "Si2–Si4", "group": "SiH₃", "length_ang": 2.354, "bond_order": 0.92, "charge": 0.33, "angle_from_the_leaving_atom": 122}, {"atoms": "Si2–F7", "group": "F", "length_ang": 1.739, "bond_order": 0.46, "charge": -0.65, "hydrogen_bonds_accepted": 0, "angle_from_the_leaving_atom": 90}]}], "ways_into_side_wells": [{"from": "an adduct", "to": "intermediate 3", "point": "saddle 5", "what": "Between the two ends of its descents, H25 moves from O9 to O3.", "unstable_mode_per_cm": "75i", "that_mode_mostly_changes": ["O9–H25"], "free_energy_at_25_C_kJ_per_mol": {"ωB97M-V": 75.8, "PBE0-D3(BJ)": 89.4, "r²SCAN-D4": 84.3, "LC-ωPBE-D3(BJ)": 84.5, "CCSD(T)": 82.5, "ωB97M-V in C-PCM": 96.6}, "energy_without_thermal_terms_by_ωB97M-V_kJ_per_mol": 16.5, "centre": "Si2", "centre's_charge": 1.09, "centre's_neighbours": [{"atoms": "Si2–Si5", "group": "SiH₃, which leaves", "length_ang": 2.353, "bond_order": 0.93, "charge": 0.34}, {"atoms": "Si2–O1", "group": "OH", "length_ang": 1.719, "bond_order": 0.65, "charge": -0.94, "hydrogen_bonds_accepted": 0, "angle_from_the_leaving_atom": 101}, {"atoms": "Si2–O3", "group": "OH₂", "length_ang": 1.854, "bond_order": 0.45, "charge": -0.64, "hydrogen_bonds_accepted": 0, "angle_from_the_leaving_atom": 114}, {"atoms": "Si2–Si4", "group": "SiH₃", "length_ang": 2.347, "bond_order": 0.94, "charge": 0.35, "angle_from_the_leaving_atom": 126}, {"atoms": "Si2–F7", "group": "F", "length_ang": 1.837, "bond_order": 0.37, "charge": -0.61, "hydrogen_bonds_accepted": 2, "angle_from_the_leaving_atom": 87}], "other_changing_bonds": [{"atoms": "O9–H25", "length_ang": 2.622, "bond_order": 0}], "other_imaginary_modes_counted_as_real_per_cm": ["3i"]}], "net_reaction": {"about": "That bond's reaction with the neutral reagent, between separate molecules in the continuum with no explicit water, each at 1 mol/L but for water, which is pure. Against eight measured equilibria, ωB97M-V's net reactions are 28 kJ/mol (109%) too favourable for the four in which HF replaces a borate's OH, and 6 (47%) off on average for the rest.", "smiles": "O + O[Si](O)([SiH3])[SiH3] >> O[Si](O)(O)[SiH3] + [SiH4]", "free_energy_at_25_C_kJ_per_mol": {"ωB97M-V": -127.6, "PBE0-D3(BJ)": -106.6, "r²SCAN-D4": -122.2, "LC-ωPBE-D3(BJ)": -113.1, "CCSD(T)": -122.5, "ωB97M-V in C-PCM": -131.7}, "energy_without_thermal_terms_by_ωB97M-V_kJ_per_mol": -112.7}, "other_saddles_or_held_points": {"about": "These are the structures' own B3LYP-D4 energies, with no thermal terms, above the reactants' complex. None is on the paths above.", "list": [{"between": ["the reactants' complex", "an adduct"], "is_a_saddle": true, "energy_kJ_per_mol": 36.7, "changing_bonds_ang": ["Si–F 2.39"]}, {"between": ["the reactants' complex", "an adduct"], "is_a_saddle": true, "energy_kJ_per_mol": 63.0, "changing_bonds_ang": ["Si–O 2.02", "F–H 1.30", "O–H 1.08"]}, {"between": ["the products' complex", "an adduct"], "is_a_saddle": true, "energy_kJ_per_mol": 95.6, "changing_bonds_ang": ["Si–Si 3.30", "Si–H 2.73", "F–H 1.01", "O–H 1.43"]}, {"between": ["the products' complex", "intermediate 2"], "is_a_saddle": true, "energy_kJ_per_mol": 95.6, "changing_bonds_ang": ["Si–Si 3.21", "O–H 1.46", "F–H 1.00"]}, {"between": ["the reactants' complex", "the products' complex"], "is_a_saddle": true, "energy_kJ_per_mol": 97.5, "changing_bonds_ang": ["Si–Si 3.24", "Si–H 2.73", "F–H 1.00", "O–H 1.46", "O–H 1.52", "O–H 1.03"]}]}, "starts_in_the_search": 8401, "series": ["Si–SiH₃, with OH or SiH₃ on the centre, in which what changes is the number of SiH₃ groups on the centre", "Si(SiH₃)–SiH₃, with H or OH on the centre, in which what changes is the number of OH groups on the centre", "Si(SiH₃)–SiH₃, with OH or F on the centre, in which what changes is the number of F groups on the centre", "M(OH)₂ with two M′H₃ groups, one of which leaves, in which what changes is the elements M and M′", "Si(SiH₃)(OH)₂–SiH₃ with each etchant"], "structures_ang": {"the separate cluster": ["O -1.272 -1.494 0.429", "Si -0.250 -0.180 0.429", "O -0.117 0.490 1.946", "Si -1.259 1.321 -1.077", "Si 1.951 -0.820 -0.104", "H -1.014 -2.288 0.924", "H -0.899 0.903 2.347", "H -2.605 1.724 -0.587", "H -0.422 2.542 -1.217", "H -1.409 0.693 -2.417", "H 2.867 0.349 -0.034", "H 1.998 -1.378 -1.482", "H 2.433 -1.861 0.844"], "the reactants' complex": ["O -1.286 -0.186 -0.897", "Si -1.309 0.261 0.705", "O -0.660 -0.935 1.646", "Si -0.072 2.256 0.971", "Si -3.555 0.423 1.378", "O 2.365 -1.613 -0.829", "F 2.668 0.381 -2.075", "O 0.164 1.212 -2.616", "O 2.076 -0.980 1.818", "O -0.058 -2.600 -1.425", "H -0.757 0.369 -1.542", "H 0.323 -0.986 1.731", "H 1.368 2.027 0.672", "H -0.183 2.739 2.374", "H -0.574 3.328 0.070", "H -4.259 -0.875 1.184", "H -3.655 0.798 2.814", "H -4.260 1.459 0.577", "H 1.483 -2.014 -1.073", "H 2.304 -1.395 0.134", "H 2.533 -0.514 -1.506", "H 0.101 2.176 -2.541", "H 1.108 0.993 -2.439", "H 2.440 -0.112 2.057", "H 2.464 -1.604 2.454", "H -0.169 -2.821 -2.362", "H -0.599 -1.788 -1.282"], "saddle 1": ["O -0.883 0.820 0.583", "Si 0.692 0.256 0.526", "O 0.842 -1.384 0.260", "Si 2.240 1.331 1.887", "Si -0.109 -0.698 3.427", "O 0.129 -0.471 -3.143", "F -2.274 0.440 -3.287", "O 0.143 -2.734 -2.011", "O -2.417 1.816 -1.360", "O 1.064 0.710 -1.074", "H -1.342 0.701 1.431", "H 0.681 -1.885 1.078", "H 3.133 0.321 2.510", "H 3.110 2.298 1.143", "H 1.543 2.099 2.950", "H -0.589 -2.094 3.796", "H 0.637 -0.360 4.704", "H -1.403 0.060 3.707", "H -0.818 -0.157 -3.254", "H 0.107 -1.450 -2.794", "H -2.365 1.051 -2.415", "H 0.862 -3.320 -2.299", "H 0.433 -2.359 -1.141", "H -1.850 1.442 -0.628", "H -3.322 1.856 -1.010", "H 0.518 0.059 -2.352", "H 1.237 1.650 -1.234"], "intermediate 1": ["O -1.659 -0.474 -1.758", "Si -1.486 0.140 -0.269", "O -1.040 -1.022 0.852", "Si -3.460 1.213 0.389", "Si 0.769 -2.110 -3.149", "O 2.208 0.310 -0.984", "F 2.946 -0.815 0.969", "O -0.180 1.166 -0.245", "O 0.580 2.066 2.239", "O 1.011 -0.528 2.414", "H -0.900 -1.012 -2.208", "H -1.643 -1.756 1.055", "H -4.555 0.221 0.550", "H -3.869 2.220 -0.625", "H -3.246 1.902 1.689", "H 1.138 -3.528 -2.738", "H 0.984 -2.261 -4.648", "H 2.154 -1.501 -2.860", "H 2.092 -0.350 -1.713", "H 2.577 -0.230 -0.086", "H 1.867 -0.682 1.819", "H 0.049 1.599 0.615", "H 1.290 0.664 -0.762", "H 1.346 2.662 2.282", "H -0.091 2.458 2.822", "H 0.218 -0.821 1.861", "H 0.903 0.471 2.492"], "saddle 2": ["O -1.577 -0.476 -1.824", "Si -1.429 0.135 -0.353", "O -0.959 -1.021 0.785", "Si -3.390 1.180 0.398", "Si 0.661 -2.108 -3.154", "O 2.292 0.313 -0.944", "F 3.002 -0.769 1.018", "O -0.142 1.193 -0.285", "O 0.501 2.093 2.269", "O 0.950 -0.475 2.427", "H -0.709 -1.118 -2.341", "H -1.524 -1.794 0.942", "H -4.482 0.184 0.562", "H -3.846 2.216 -0.567", "H -3.164 1.839 1.714", "H 0.859 -3.549 -2.737", "H 0.737 -2.233 -4.659", "H 2.065 -1.580 -2.882", "H 2.185 -0.342 -1.666", "H 2.676 -0.261 0.052", "H 1.814 -0.628 1.903", "H 0.044 1.629 0.581", "H 1.374 0.668 -0.751", "H 1.249 2.705 2.369", "H -0.208 2.450 2.830", "H 0.187 -0.778 1.818", "H 0.833 0.529 2.495"], "the products' complex": ["O -1.337 0.081 0.730", "Si 0.064 0.954 0.891", "O 0.764 0.512 2.290", "Si -0.330 3.262 0.942", "Si -0.525 1.670 -3.138", "O 0.743 -3.187 1.058", "F 1.975 -1.777 2.476", "O 0.963 0.509 -0.433", "O 0.943 -2.099 -1.352", "O -1.723 -2.482 1.715", "H -1.864 0.201 -0.076", "H -1.554 1.202 -2.178", "H 0.935 4.005 0.704", "H -1.308 3.636 -0.113", "H -0.878 3.661 2.265", "H 0.306 2.725 -2.510", "H -1.205 2.237 -4.331", "H 0.327 0.534 -3.561", "H 1.383 -2.487 1.777", "H 0.990 -1.145 -1.110", "H 1.232 -0.366 2.378", "H -0.218 -3.015 1.295", "H 1.806 0.957 -0.605", "H 0.852 -2.834 0.124", "H 1.771 -2.287 -1.819", "H -2.431 -2.909 1.208", "H -1.679 -1.559 1.375"], "saddle 3": ["O 0.501 1.609 -0.253", "Si 0.956 -0.016 -0.465", "O 0.604 -1.144 0.795", "Si 1.812 -0.823 -2.524", "Si 3.274 0.371 0.365", "O -3.311 -1.186 1.930", "F -1.193 -2.733 1.139", "O -0.767 -0.266 -1.060", "O -2.816 0.512 -0.025", "O -1.773 2.800 0.722", "H 1.194 2.169 0.126", "H 1.316 -1.337 1.424", "H 2.199 0.343 -3.371", "H 0.892 -1.670 -3.341", "H 3.057 -1.614 -2.299", "H 3.942 -0.886 0.838", "H 3.451 1.345 1.494", "H 4.169 0.889 -0.718", "H -3.151 -0.836 2.820", "H -2.576 1.424 0.323", "H -0.451 -2.065 0.969", "H -2.575 -1.814 1.765", "H -0.941 -1.146 -1.427", "H -3.031 -0.076 0.763", "H -1.837 0.125 -0.501", "H -2.024 3.558 0.171", "H -0.924 2.466 0.341"], "intermediate 2": ["O -1.350 1.134 -0.733", "Si -0.167 0.937 0.484", "O 0.168 -0.673 1.020", "Si 1.074 2.799 1.276", "Si -1.810 1.272 2.339", "O -1.783 -0.879 -2.555", "F 2.179 -2.017 0.935", "O 1.071 0.582 -0.788", "O 0.779 -1.228 -2.455", "O 1.683 -3.407 -1.363", "H -2.224 1.405 -0.414", "H -0.408 -1.017 1.719", "H 2.053 3.410 0.326", "H 0.159 3.889 1.724", "H 1.847 2.380 2.482", "H -2.631 0.084 2.758", "H -2.823 2.334 2.025", "H -1.164 1.737 3.609", "H -1.724 -0.150 -1.888", "H -0.230 -1.241 -2.566", "H 1.351 -1.431 0.959", "H -2.320 -1.569 -2.135", "H 1.324 1.364 -1.301", "H 1.080 -2.115 -2.059", "H 0.943 -0.460 -1.719", "H 1.010 -4.088 -1.204", "H 1.910 -3.055 -0.475"], "saddle 4": ["O -1.445 0.700 -0.300", "Si 0.045 0.888 0.415", "O 0.637 -0.507 1.152", "Si 0.547 2.883 1.498", "Si -1.693 0.754 3.082", "O 1.547 -3.039 -2.136", "F 2.259 -2.175 0.371", "O 0.947 0.828 -1.017", "O 0.473 -0.858 -2.929", "O -2.027 -0.927 -2.435", "H -2.152 0.734 0.370", "H 0.304 -0.695 2.047", "H 0.968 2.614 2.896", "H 1.660 3.633 0.834", "H -0.650 3.760 1.491", "H -0.848 -0.301 3.798", "H -3.052 0.097 3.268", "H -1.766 1.777 4.198", "H 2.338 -3.282 -2.643", "H -0.549 -0.951 -2.837", "H 1.605 -1.489 0.677", "H 1.869 -2.817 -1.236", "H 1.881 1.082 -0.965", "H 0.906 -1.751 -2.651", "H 0.723 -0.180 -2.212", "H -1.948 -0.318 -1.660", "H -2.582 -0.460 -3.079"], "intermediate 3": ["O 0.852 -0.416 1.400", "Si -0.693 0.264 1.525", "O -0.770 0.151 -0.467", "Si -2.548 -1.182 1.629", "Si -0.938 2.602 1.402", "O 2.680 0.154 -0.581", "F -0.617 0.353 3.260", "O 2.322 -2.232 -1.852", "O 0.819 1.763 -1.967", "O -0.373 -2.215 -1.534", "H 1.277 -0.554 2.261", "H -0.629 -0.768 -0.864", "H -2.893 -1.850 0.345", "H -3.747 -0.410 2.065", "H -2.317 -2.244 2.647", "H -2.217 2.995 2.058", "H 0.165 3.262 2.157", "H -0.949 3.170 0.027", "H 2.065 -0.041 0.164", "H 2.176 0.793 -1.125", "H -0.207 0.769 -1.005", "H 2.528 -1.350 -1.443", "H 2.602 -2.156 -2.777", "H 0.703 1.652 -2.924", "H 0.707 2.713 -1.803", "H 0.608 -2.291 -1.671", "H -0.606 -2.933 -0.925"], "saddle 5": ["O -0.586 -2.985 0.651", "Si -0.081 -1.630 -0.279", "O -0.770 -0.546 1.058", "Si 2.208 -2.143 -0.193", "Si -1.476 -1.821 -2.165", "O 0.568 2.219 2.495", "F 0.407 0.017 -0.929", "O 2.099 1.859 0.238", "O -1.925 2.688 1.299", "O -1.257 2.184 -1.401", "H -1.536 -3.172 0.705", "H -1.013 -0.919 1.925", "H 2.825 -1.955 -1.534", "H 2.485 -3.534 0.254", "H 2.895 -1.211 0.744", "H -0.647 -1.877 -3.400", "H -2.368 -0.634 -2.279", "H -2.329 -3.040 -2.129", "H 0.912 2.973 2.997", "H 1.180 2.122 1.724", "H -1.721 2.535 0.351", "H 2.938 1.410 0.424", "H 1.558 1.191 -0.231", "H -1.057 2.597 1.752", "H -0.627 0.417 1.121", "H -0.664 1.412 -1.305", "H -2.019 1.842 -1.893"]}, "run_times": ["search by a learned potential (OrbMol-v2) plus a model of solvation (27 atoms): 966 s on 32 vCPUs (AMD EPYC).", "convergence of saddles, with the descents to their ends, by B3LYP-D4 in C-PCM water, in PySCF, 12 runs (27 atoms): 82 to 1,557 s each on 8 vCPUs (AMD EPYC, Intel Xeon).", "relaxation of the lowest candidates by B3LYP-D4 in C-PCM water, in PySCF, 8 runs (27 atoms): 212 to 714 s each on 8 vCPUs (AMD EPYC, Intel Xeon).", "vibrations by B3LYP-D4 in C-PCM water, in PySCF, 11 runs (27 atoms): 570 to 988 s each on 16 vCPUs (AMD EPYC, Intel Xeon).", "def2-TZVPD single points in PySCF, in four functionals in SMD water, and in ωB97M-V also in C-PCM and a vacuum, 21 runs (3 to 27 atoms): 18 to 1,275 s each on 4 vCPUs (AMD EPYC, Intel Xeon).", "search by a learned potential (OrbMol-v2) plus a model of solvation, 4 runs (11 to 14 atoms): 25 to 386 s each on 16 vCPUs (AMD EPYC, Intel Xeon).", "relaxation of the lowest candidates by B3LYP-D4 in C-PCM water, in PySCF, 6 runs (3 to 14 atoms): 15 to 144 s each on 4 vCPUs (AMD EPYC).", "vibrations by B3LYP-D4 in C-PCM water, in PySCF, 6 runs (3 to 14 atoms): 7 to 368 s each on 4 vCPUs (AMD EPYC).", "search by a learned potential (OrbMol-v2) plus a model of solvation, 2 runs (3 to 5 atoms): 10 to 16 s each on 4 vCPUs (AMD EPYC)."]}